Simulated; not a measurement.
{"formula": "AgCrO4", "space_group": "Cmcm", "property": "phonon spectrum", "method": {"name": "harmonic phonons by finite displacements in r²SCAN", "program": "Our DFT code for the forces and phonopy 4.13 for the interpolation, with our own scripts for the force constants and sums", "known_error": "In our tests of r²SCAN, 11 of 136 crystals with a measured structure had an imaginary mode, and in 7 crystals whose lowest mode was at 20i to 73i cm⁻¹, VASP's lay within 9 cm⁻¹ of it."}, "notes": ["The force constants are from frozen waves at 6 distinct wavevectors, on a superlattice that is at least 10 Å across.", "The electrons are smeared by 0.15 eV, which weakens any anomaly that comes from the Fermi surface.", "The zone's boundary is listed only where a wave doubles the cell.", "The k-points can move a metal's low modes far: in our tests a denser mesh raised one by half in one metal, and made a large imaginary one real in another.", "The spectrum is that of this magnetic state, and weak moments that the real metal lacks could hide an instability.", "The dispersion's lines are in the reciprocal axes of the conventional cell, and run from Γ up to the wave that doubles the primitive cell. A point with * is interpolated, which is least sure for the lowest branches, and can make a real mode imaginary.", "A negative frequency is an imaginary one.", "Wavevectors q are in the reciprocal axes of the conventional cell. After ≡ comes the shortest equivalent one.", "The remaining notes are on the crystal's structure and ground state.", "Without a U, r²SCAN can turn an insulating oxide or halide with moments into a metal.", "r²SCAN can give a metal moments that are too large, or that the real one lacks, and can choose the wrong order."], "caution": "Some of these results are doubtful; see the notes after them.", "values": {"has_imaginary_modes": true, "most_imaginary_frequency_cm-1": -161, "most_imaginary_at": "q = (1, 0, 0) ≡ (0, 1, 0)", "highest_frequency_cm-1": 887, "optical_frequencies_at_gamma_cm-1": [-158, 71, 102, 111, 113, 114, 128, 162, 162, 170, 176, 194, 241, 253, 274, 319, 354, 354, 361, 362, 366, 391, 411, 435, 451, 657, 802, 828, 839, 846, 849, 877, 887], "frequencies_at_zone_boundary_cm-1": {"q = (1, 0, 0) ≡ (0, 1, 0)": [-161, -78, 65, 71, 79, 106, 115, 131, 136, 144, 150, 154, 164, 169, 190, 216, 252, 306, 312, 323, 342, 363, 364, 366, 390, 416, 433, 456, 665, 783, 815, 839, 845, 865, 875, 877], "q = (1, 0, 1/2) ≡ (0, 1, 1/2)": [-132, -132, 69, 69, 103, 103, 120, 120, 132, 132, 141, 141, 169, 169, 194, 194, 282, 282, 319, 319, 346, 346, 365, 365, 405, 405, 450, 450, 730, 730, 817, 817, 859, 859, 877, 877], "q = (0, 0, 1/2)": [-127, -127, 68, 68, 82, 82, 82, 82, 131, 131, 167, 167, 186, 186, 208, 208, 298, 298, 312, 312, 359, 359, 361, 361, 402, 402, 444, 444, 724, 724, 839, 839, 859, 859, 882, 882], "q = (1/2, 1/2, 0)": [-86, 50, 71, 75, 110, 118, 121, 125, 156, 157, 158, 162, 173, 199, 200, 200, 227, 315, 320, 342, 348, 352, 355, 359, 389, 392, 433, 463, 771, 801, 822, 828, 829, 859, 877, 879], "q = (1/2, 1/2, 1/2)": [46, 46, 69, 69, 99, 99, 132, 132, 147, 147, 174, 174, 188, 188, 202, 202, 260, 260, 335, 335, 349, 349, 354, 354, 398, 398, 447, 447, 787, 787, 826, 826, 849, 849, 876, 876]}, "dispersion_cm-1": {"(ζ, 0, 0)": {"ζ = 0": [-158, 0, 0, 0, 71, 102, 111, 113, 114, 128, 162, 162, 170, 176, 194, 241, 253, 274, 319, 354, 354, 361, 362, 366, 391, 411, 435, 451, 657, 802, 828, 839, 846, 849, 877, 887], "ζ = 1/2*": [-97, 57, 66, 74, 84, 110, 132, 133, 139, 157, 169, 172, 183, 184, 195, 230, 251, 268, 316, 345, 346, 349, 355, 361, 393, 421, 434, 446, 776, 805, 820, 824, 830, 856, 877, 878], "ζ = 1": [-161, -78, 65, 71, 79, 106, 115, 131, 136, 144, 150, 154, 164, 169, 190, 216, 252, 306, 312, 323, 342, 363, 364, 366, 390, 416, 433, 456, 665, 783, 815, 839, 845, 865, 875, 877]}, "(0, ζ, 0)": {"ζ = 0": [-158, 0, 0, 0, 71, 102, 111, 113, 114, 128, 162, 162, 170, 176, 194, 241, 253, 274, 319, 354, 354, 361, 362, 366, 391, 411, 435, 451, 657, 802, 828, 839, 846, 849, 877, 887], "ζ = 1/2*": [-151, -24, -16, 47, 74, 98, 109, 127, 127, 141, 153, 154, 155, 176, 183, 229, 265, 295, 304, 344, 347, 359, 361, 370, 389, 409, 433, 460, 666, 798, 806, 841, 844, 864, 876, 882], "ζ = 1": [-161, -78, 65, 71, 79, 106, 115, 131, 136, 144, 150, 154, 164, 169, 190, 216, 252, 306, 312, 323, 342, 363, 364, 366, 390, 416, 433, 456, 665, 783, 815, 839, 845, 865, 875, 877]}, "(0, 0, ζ)": {"ζ = 0": [-158, 0, 0, 0, 71, 102, 111, 113, 114, 128, 162, 162, 170, 176, 194, 241, 253, 274, 319, 354, 354, 361, 362, 366, 391, 411, 435, 451, 657, 802, 828, 839, 846, 849, 877, 887], "ζ = 1/4*": [-153, -76, 36, 46, 77, 93, 96, 105, 122, 134, 164, 169, 170, 189, 193, 225, 274, 285, 313, 339, 355, 361, 362, 364, 394, 409, 438, 449, 676, 778, 834, 842, 845, 857, 879, 885], "ζ = 1/2": [-127, -127, 68, 68, 82, 82, 82, 82, 131, 131, 167, 167, 186, 186, 208, 208, 298, 298, 312, 312, 359, 359, 361, 361, 402, 402, 444, 444, 724, 724, 839, 839, 859, 859, 882, 882]}}, "density_of_states": {"bin_width_cm-1": 50, "percent_of_modes": [1, 10, 12, 14, 4, 4, 9, 12, 6, 2, 0, 0, 0, 1, 1, 3, 9, 9], "percent_imaginary": 4.0}, "mean_frequency_cm-1": null, "zero_point_energy_meV_per_atom": null, "vibrational_entropy_J_per_K_mol_atoms": null, "isochoric_heat_capacity_J_per_K_mol_atoms": null}, "structure": {"cell": {"a": 5.709, "b": 8.33, "c": 7.055}, "sites": [["Ag", "4a", 0, 0, 0], ["Cr", "4c", 0, 0.3509, 0.25], ["O", "8f", 0, 0.2419, 0.0561], ["O", "8g", 0.2381, 0.4646, 0.25]], "relaxed_in": "r²SCAN", "starting_structure": "a calculated one from the Materials Project"}, "ground_state": {"method": "r²SCAN", "program": "our DFT code", "energy_above_hull_meV_per_atom": 53, "magnetic_order": "antiferromagnetic"}, "notes_on_the_results": {"notes": ["The imaginary modes weren't calculated again with more k-points, although too few can make one where the bands are steep.", "There are imaginary modes at 5 of the 6 wavevectors that were calculated. The lowest calculated mode is 161i cm⁻¹ at the zone-boundary point q = (1, 0, 0) ≡ (0, 1, 0). It has 77% of its kinetic energy on O and 23% on Cr, and moves the atoms mostly along a. O moves furthest. So in r²SCAN the crystal would distort at 0 K, but that functional can invent such a mode in a magnetic metal. In our test it gave a stable ferromagnet (hcp Co) a mode of about 250i cm⁻¹ in two codes, where PBEsol has a real one at 266 cm⁻¹.", "The sums over the modes don't count as values, since they need every mode to be real. With every imaginary mode, which is 4.0% of all, taken as a real one of the same size, the sums over the zone give a mean frequency of 361 cm⁻¹, a zero-point energy of 67.2 meV per atom, and at 298 K an entropy of 22.9 and a heat capacity of 18.9 J/(K·mol of atoms). The lowest gap in the spectrum runs from 370 to 389 cm⁻¹.", "It's calculated as a metal, without LO–TO splitting, so if the real crystal has a gap, the top of each band of modes may be too low.", "The forces are those of its calculated antiferromagnetic order at 0 K."]}, "run_times": {"this_property": ["Our DFT code, r²SCAN single point, 55 runs (spin-polarised): from 46 s (24 atoms, 192 k-points) to 4.2 min (48 atoms, 96 k-points) on 16 vCPUs (AMD EPYC), summing to 2.3 h.", "phonopy, phonon spectrum and thermal properties from given force constants (12 atoms): 2 s on 4 vCPUs (AMD EPYC).", "phonopy, phonon density of states from given force constants (12 atoms): 2 s on 4 vCPUs (AMD EPYC).", "phonopy, phonon dispersion from given force constants (12 atoms): 2 s on 4 vCPUs (AMD EPYC).", "Together these used 37 vCPU-hours."]}}